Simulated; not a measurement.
{"formula": "AcGaHfO5", "space_group": "C2/c", "property": "refractive index and optical absorption", "method": {"name": "r²SCAN by independent particles, moved to HSE06's gap, without excitons, local fields, phonons or spin–orbit coupling", "program": "dft", "known_error": "In our tests on 54 crystals with direct gaps over 1.2 eV, it missed the refractive index measured below the gap by 3% on average, while Abbe numbers were about a quarter too high, and absorption near the edge was often only half the measured."}, "notes": ["The remaining notes are on the crystal's structure and ground state.", "The gap in r²SCAN is typically 20 to 30% too narrow, by our tests."], "caution": "Some of these results are doubtful; see the notes after them.", "structure": {"cell": {"a": 6.937, "b": 9.499, "c": 7.511, "beta": 111.66}, "sites": [["Ga", "4e", 0, 0.3168, 0.25], ["Ac", "4e", 0, 0.6663, 0.25], ["Hf", "4a", 0, 0, 0], ["O", "4e", 0, 0.9234, 0.25], ["O", "8f", 0.104, 0.2047, 0.1052], ["O", "8f", 0.1866, 0.4392, 0.4212]], "relaxed_in": "r²SCAN", "starting_structure": "a calculated one from the Alexandria database"}, "values": {"refractive_index_at_long_wavelengths": 1.91, "electronic_permittivity": 3.66, "refractive_index_at_589_nm": 1.94, "refractive_index_at_589_nm_by_polarisation": {"at 17° from a": 1.92, "at 39° from c": 1.95, "along b": 1.96}, "birefringence_at_long_wavelengths": 0.039, "birefringence_at_589_nm": 0.04, "abbe_number": 47, "onset_of_direct_absorption_at_1_per_μm_eV": 5.65, "onset_above_band_gap_eV": 0.11, "onset_of_direct_absorption_at_10_per_μm_eV": 6.66, "direct_absorption_at_589_nm_per_μm": 0, "efficiency_of_an_ideal_solar_cell_0.5_μm_thick_by_direct_absorption_percent": 0.0}, "ground_state": {"method": "r²SCAN", "program": "dft", "energy_above_hull_meV_per_atom": 14, "magnetic_order": "none"}, "notes_on_the_results": {"notes": ["Every transition is moved up by 1.02 eV, which makes the least direct gap 5.58 eV, as in HSE06. The band gap in HSE06 is 5.54 eV, and without phonons nothing is absorbed between the two.", "The transition across r²SCAN's least direct gap, at Γ, is allowed: its Kane energy 2|p|²/m is 1.46 eV, as a mean over polarisations. Another strong transition lies only 0.07 eV higher, and isn't counted.", "The polarisations' onsets lie close together: their spread, from where one reaches 1 per μm to where all do, is 0.05 eV.", "Up to 13 eV, the mean ε₂, smoothed by 0.1 eV, has peaks of 5.8 at 7.8 eV, 4.1 at 10.7 eV and 4.2 at 12.4 eV.", "Spin–orbit coupling, which is left out, narrows the least direct gap by 0.08 eV, and may move the onsets by as much.", "The onsets share the error of HSE06's gap. In our tests on crystals other than halides to which it gave 4 to 6 eV, HSE06 missed 14 measured band gaps by 0.4 eV on average, nearly always too narrow, and 28 edges of absorption by as much, either way."]}, "run_times": {"this_property": ["HSE06 single point with band energies (16 atoms, 24 k-points, bands at 4 k-points): 13 s on 16 vCPUs (AMD EPYC).", "r²SCAN single point with independent-particle optics, 2 runs (16 atoms, 84 k-points): 46 s (1 k-point for the optics, 65 empty bands) and 16 min (84 empty bands, k·p interpolation between the k-points) on 4 vCPUs (Intel Xeon).", "Together these used 71 vCPU-minutes."]}}